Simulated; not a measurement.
{"formula": "YAlF6", "space_group": "Fm-3m", "property": "point defect", "of": {"defect": "Ni on Y's site"}, "method": {"name": "r²SCAN supercell at one k-point, searched from several starting structures in PBEsol, corrected for its size, and set against HSE06's band edges", "program": "VASP 6.6.1, with our DFT code for the band edges and the permittivity, and pydefect 0.10.1 for the correction", "known_error": "Twenty-nine levels of Ti to Cu, nearly all in tetrahedral semiconductors, were 0.2 eV from measured ones on average, but both in gaps of over 3.5 eV were 0.8 too high; formation energies were 0.5 eV off for Schottky and Frenkel pairs, nearly all in halides, and a like calculation of neutral oxygen vacancies was 0.8 eV off."}, "notes": ["Only the nearest neighbours are listed, so longer bonds may be left out.", "The remaining notes are on the crystal's structure and ground state.", "The gap of a halide in r²SCAN is typically 25 to 35% too narrow, by our tests."], "caution": "Some of these results are doubtful; see the notes after them.", "structure": {"cell": {"a": 7.949}, "sites": [["Y", "4a", 0, 0, 0], ["Al", "4b", 0.5, 0.5, 0.5], ["F", "24e", 0.273, 0, 0]], "relaxed_in": "r²SCAN", "starting_structure": "a calculated one from the Alexandria database"}, "values": {"stable_charges": null, "transition_levels": null, "formation_energy_with_fermi_level_at_valence_band_top_eV": null, "formation_energy_with_fermi_level_in_mid_gap_eV": null}, "ground_state": {"method": "r²SCAN", "program": "our DFT code", "energy_above_hull_meV_per_atom": 43, "magnetic_order": "none"}, "notes_on_the_results": {"notes": ["Charges from +3 to −3 were calculated, in a supercell of 48 atoms whose images lie 9.7 Å apart. There, at one mean-value k-point, away from Γ, VASP relaxed 35 defect structures with PBEsol, and then, with r²SCAN, the best at each charge that the defect held. A relaxation stops, often at its first step in the second functional, once it is predicted to gain under 4 meV more in the first or 8 meV in the second, and that gain is counted. One that runs out of steps may have up to 50 meV left. The size correction (after Kumagai and Oba) uses a static permittivity of 5.1.", "The band edges are HSE06's, by our DFT code, 9.6 eV apart. Aligned by the mean electrostatic potential, HSE06's valence-band top lies 1.11 eV below r²SCAN's, and its conduction-band bottom 0.27 eV above r²SCAN's, whose gap is 8.18 eV with the supercell's settings. Unless it is said below, a deep level stays put while those edges move, so its depth changes by that edge's shift.", "The defect's levels aren't settled, since at a charge of −2 a run didn't finish or didn't settle, and at a charge of −3 the whole cell rearranged. Started from the same rearrangement, the perfect supercell gains nothing that matters in PBEsol, so the rearrangement is the defect's own, and reaches too far for this cell.", "The study goes on without counting those runs of the defect, so none of the numbers below is settled. As the Fermi level rises through the gap, the defect's charge goes from +2 to +1, then 0, then −1. (+2/+1) lies 0.59 eV above the valence-band top and 8.97 eV below the conduction-band bottom. (+1/0) lies 1.82 eV above the valence-band top and 7.74 eV below the conduction-band bottom. (0/−1) lies 2.93 eV above the valence-band top and 6.64 eV below the conduction-band bottom.", "At a charge of −1, with two unpaired electrons and 92% of the atoms' spin on one Ni, it has 6 F at 2.07 Å, where Y had 6 F at 2.17 Å. At a charge of 0, with three unpaired electrons and 75% of the atoms' spin on one Ni, it has 6 F at 1.94 to 1.99 Å, where Y had 6 F at 2.17 Å. At a charge of +1, it has 6 F at 1.79 to 1.85 Å, where Y had 6 F at 2.17 Å. At a charge of +2, with one unpaired electron and 32% of the atoms' spin on one Ni, it has 6 F at 1.75 to 1.83 Å, where Y had 6 F at 2.17 Å, and lies 0.3 Å off the site, and 3 F atoms have moved 0.6 to 0.7 Å towards the defect's site.", "Formation energy, not settled: −0.28 eV with the Fermi level in mid-gap (−0.84 eV at the valence-band top and −5.06 eV at the conduction-band bottom), under the conditions of growth that favour the defect most, with chemical potentials, counted from the elements at 0 K, of −4.59 eV for Ni and −14.67 eV for Y, in equilibrium with F₂ gas at 1000 K and 1 bar, solid YF₃ from the Materials Project and solid NiF₂ from the Materials Project. Where the energy is below zero, the defect would form until it had moved the Fermi level. These energies put the crystal 43 meV per atom above its competing phases of other formulas, so it is taken as level with them, which narrows the chemical potentials' range or fixes them.", "At a charge of 0 the defect can capture an electron from the conduction-band bottom, which frees 6.64 eV. Its luminescence isn't settled, since its levels aren't, so these numbers are only for information. The atoms then move, by 1.8 amu^½ Å in mass-weighted distance, and give 1.66 eV to phonons, so the emission peaks at 4.98 eV. Of that relaxation, 0.77 eV is the correction for the cell's size, mostly for the ions' polarisation beyond it. The motion and its forces are only those within the cell. By the forces that set off that motion, the phonons' mean energy is 68 meV, and so the Huang–Rhys factor is 24. That makes the band 0.79 eV wide at half its height in the cold, and 0.85 eV at 300 K. The two states' parabolas cross 3.7 eV up, which is the classical barrier to capture without light. Any error in HSE06's gap passes into these energies.", "At a charge of −2 and −3 at least one starting structure didn't settle, or rearranged the whole cell, and is left out. Where Ni has a partly filled d or f shell, its levels are less sure, since r²SCAN misplaces such a shell.", "These further numbers aren't settled. Another state at a charge of −3 isn't counted, since the whole cell rearranged. If it is counted, then by r²SCAN's own states, at +3, +2, +1, 0, −1, −2 and −3, the uncounted state at a charge of −3 misses being stable by 1.22 eV."]}, "run_times": {"this_property": ["Our DFT code, r²SCAN single point (8 atoms, 4×4×4 k-mesh): 6 s on 4 vCPUs (Intel Xeon).", "Our DFT code, HSE06 single point (8 atoms, 4×4×4 k-mesh): 13 s on 16 vCPUs (Intel Xeon).", "Our DFT code, r²SCAN single point with band energies (8 atoms, 5×5×5 k-mesh, bands at 4 k-points): 6 s on 4 vCPUs (Intel Xeon).", "Our DFT code, r²SCAN DFPT Γ-point phonons, permittivity and Born charges with their ground state (8 atoms, 4×4×4 k-mesh, further k-points of its own for the field's response): 30 s on 4 vCPUs (Intel Xeon).", "pydefect, finite-size charge corrections, 40 runs: 1 to 3 s each on 4 vCPUs (AMD EPYC), summing to 90 s.", "Its runs, timed or not, include those on the perfect crystal, and any on an element, but not those behind its hull of competing phases."]}}